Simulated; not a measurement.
{"formula": "Zr4IrZn", "space_group": "I422", "property": "optical response and colour of a metal", "method": {"name": "r²SCAN", "program": "dft", "known_error": "In our tests on 21 metals, its reflectance near 633 nm missed the measured one by 4 percentage points in the median, but by 19 to 28 in copper, TiN and AuAl₂, and in an earlier test by 38 in VN."}, "notes": ["The spectrum is that of independent particles, without local fields or spin–orbit coupling. The free electrons' damping isn't calculated, but taken as 0.1 eV. The transitions between bands are smeared by 0.1 eV, and their lifetimes, which would smooth peaks and dips, are left out.", "A reflectance is a flat surface's at normal incidence, and the colour is that of its mirror reflection in daylight. They and ε are means over polarisations. The film is free-standing and has that mean ε, and the sunlight is AM1.5G. The sphere is far smaller than the wavelength, and a value for a range is a mean over photon energy.", "The lowest plasmon is taken as the first energy at which ε₁ rises through zero with an ε₂ under 2, or under 5 if that zero is sharp. The strongest peak of energy loss can lie far higher. Over 8 eV ε₁ often grazes zero, so the plasmon can be many eV wide, and another zero could have counted. Its energy hasn't been tested against measurement."], "structure": {"cell": {"a": 6.682, "c": 5.338}, "sites": [["Zr", "8j", 0.3393, 0.8393, 0.25], ["Ir", "2a", 0, 0, 0], ["Zn", "2b", 0, 0, 0.5]], "relaxed_in": "r²SCAN", "starting_structure": "a calculated one from the Alexandria database"}, "values": {"unscreened_plasma_energy_of_free_electrons_eV": 2.59, "least_unscreened_plasma_energy_over_polarisations_eV": 2.15, "polarisation_of_plasmon_and_onset": "along c", "lowest_plasmon_eV": 16.34, "interband_onset_eV": null, "reflectance_percent": {"450 nm": 54, "550 nm": 56, "633 nm": 59, "650 nm": 60}, "permittivity_at_633_nm": {"ε1": -5.2, "ε2": 20}, "interband_ε2": {"0.5 eV": 163, "0.75 eV": 81, "1 eV": 53, "1.25 eV": 36, "1.5 eV": 27, "2 eV": 19, "3 eV": 14, "5 eV": 9.3}, "plasmonic_quality_−ε1/ε2_at_633_nm": 0.27, "colour_CIELAB": {"L*": 80, "a*": 1, "b*": 2, "C*": 2}, "sunlight_absorbed_by_an_opaque_piece_percent": 36, "daylight_through_a_10_nm_film_percent": 24, "width_of_hyperbolic_range_eV": 0.0, "absorption_of_a_small_sphere_in_water_um2_per_um3": {"400 to 700 nm": 16, "700 to 1350 nm": 4.3}, "mean_interband_ε2_from_800_to_2500_nm": 64}, "ground_state": {"method": "r²SCAN", "program": "dft", "energy_above_hull_meV_per_atom": 44, "magnetic_order": "none"}, "notes_on_the_results": {"notes": ["The free electrons' plasma energy is 2.59 eV (2.2 across c and 3.3 along c). The plasmon is given for light polarised along c, where the crystal conducts best. That polarisation's ε₁ first rises through zero at 0.30 eV, but with an ε₂ of 189 that is too damped to count as a plasmon. The lowest zero that is sharp, or has little loss, is the plasmon at 16.34 eV.", "For light polarised along c, the ε₂ of the transitions between bands is already over 1 at 0.3 eV, the lowest energy that is looked at, so no onset is given. A clear window, in which it stays under 1 just above the plasmon, is looked for only where the plasmon lies under 5 eV.", "At 633 nm, depending on the polarisation, it reflects 57% across c and 62% along c, a contrast of 5 points.", "The absorption of a small sphere of it in water has no strong, clear peak between 0.5 and 5 eV, but rises to 57 μm² per μm³ by 5 eV. The sphere's plasmon needs ε₁ near −3.5 and a small ε₂.", "From 3.77 eV to 3.88 eV, ε₁ is negative for one polarisation and positive for another, and that is the widest of several such stretches. But to count as hyperbolic it has to be larger in size than ε₂ in both, and no such range is 0.05 eV wide. Within that stretch it comes nearest at 3.84 eV, where ε is 0.15 + 11i across c and −4.3 + 11i along c."]}, "run_times": {"this_property": ["r²SCAN single point with independent-particle optics (6 atoms, 8×8×8 k-mesh, 100 bands, k·p interpolation between the k-points): 63 s on 4 vCPUs (AMD EPYC)."]}}